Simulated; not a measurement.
{"formula": "MgCo5MnO12", "space_group": "P1", "property": "Bader charges", "method": {"name": "r²SCAN+U+rVV10 (U = 2.3 eV on Co and 1.7 eV on Mn), with Bader's analysis of the density", "program": "our DFT code", "known_error": "In our tests on over 100 crystals, our DFT code's and VASP's mean charges of an element differed by 0.01 e in the median, and by about 0.3 e at most, in perchlorates, where our DFT code's match a calculation with all the electrons."}, "notes": ["Sites are numbered by element in the order of the structure's list, and are given only where an element's atoms differ by 0.05 e or more.", "A Bader charge is not an oxidation state: in a salt it's usually smaller, and in an alloy it also counts how the atoms share the space.", "Our own script averages the atoms' charges, and gives any maximum of the density on a bond between two like atoms of a non-metal or metalloid to those atoms.", "The remaining notes are on the crystal's structure and ground state.", "In our tests on oxides, the gap in r²SCAN with a U missed measured ones by 0.5 eV on average, and was about as often too wide as too narrow.", "r²SCAN+U+rVV10 can choose the wrong magnetic order, or give one to a crystal that really has none."], "caution": "The crystal's structure or ground state is in some doubt; see the notes after the results.", "structure": {"cell": {"a": 4.843, "b": 4.846, "c": 9.36, "alpha": 80.11, "beta": 85.14, "gamma": 60.02}, "sites": [["Mg", "1a", 0.0104, -0.008, -0.0014], ["Co", "1a", 0.0078, 0.5695, 0.261], ["Co", "1a", 0.0089, 0.0859, 0.7169], ["Co", "1a", 0.342, 0.9056, 0.2578], ["Co", "1a", 0.6727, 0.2396, 0.261], ["Co", "1a", 0.6756, 0.7461, 0.7362], ["Mn", "1a", 0.3423, 0.4138, 0.7335], ["O", "1a", 0.0031, 0.2687, 0.1498], ["O", "1a", 0.0106, 0.7285, 0.8408], ["O", "1a", 0.0086, 0.455, 0.6289], ["O", "1a", 0.0055, 0.8721, 0.3587], ["O", "1a", 0.3301, 0.6146, 0.1498], ["O", "1a", 0.3409, 0.2084, 0.3581], ["O", "1a", 0.3243, 0.0458, 0.8409], ["O", "1a", 0.3484, 0.7755, 0.6286], ["O", "1a", 0.6773, 0.5359, 0.3581], ["O", "1a", 0.6688, 0.1153, 0.6289], ["O", "1a", 0.6865, 0.9417, 0.1495], ["O", "1a", 0.6931, 0.3595, 0.8408]], "relaxed_in": "r²SCAN+U+rVV10 (U = 2.3 eV on Co and 1.7 eV on Mn)", "starting_structure": "a calculated one from the Materials Project"}, "values": {"mean_charges_e": {"Mg": 1.77, "Co": 1.6, "Mn": 2.0, "O": -0.98}, "charges_of_unlike_sites_e": {"Co1": 1.67, "Co2": 1.63, "Co3": 1.51, "Co4": 1.67, "Co5": 1.51, "O1": -1.07, "O2": -1.11, "O3": -0.9, "O4": -0.82, "O5": -1.07, "O6": -0.85, "O7": -1.11, "O8": -0.9, "O9": -0.85, "O10": -0.9, "O11": -1.07, "O12": -1.11}, "mean_basin_volumes_Å3": {"Mg": 4.8, "Co": 6.9, "Mn": 6.7, "O": 11.8}}, "ground_state": {"method": "r²SCAN+U+rVV10", "program": "our DFT code", "energy_above_hull_meV_per_atom": 130, "magnetic_order": "ferrimagnetic", "kind_of_order_is_decided_in_this_method": false}, "notes_on_the_results": {"notes": ["The remaining notes are on the crystal's structure and ground state.", "The magnetic order is undecided, since the lowest states are too close to rank with confidence."]}, "run_times": {"this_property": ["Our DFT code, r²SCAN+U+rVV10 single point with Bader charges (19 atoms, 224 k-points, spin-polarised): 4.0 min on 16 vCPUs (Intel Xeon)."]}}